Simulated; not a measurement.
{"formula": "K3NpSb3Se8", "space_group": "R-3m", "property": "altermagnetism and spin splitting", "method": {"name": "r²SCAN+rVV10", "program": "dft", "known_error": "Its classing of a given order agreed with a second analysis for all 137 antiferromagnets in our tests, so it is as sure as the calculated order and structure."}, "notes": ["The remaining notes are on the crystal's structure and ground state.", "A partly filled 5f shell has several states in r²SCAN, and a calculation can end in one that is up to 0.1 eV per atom above the lowest, with another gap and another ranking of the magnetic orders.", "The moments on neptunium are the spins alone, without the orbital moment, which opposes the spin and is usually as large or larger. The real moments on neptunium, and their order, may be quite different, or they may vanish.", "r²SCAN puts the filled 5f levels of neptunium too high and the empty ones too low, so the real gap may be much wider than r²SCAN's.", "The ground state leaves out spin–orbit coupling, which may narrow its gap.", "r²SCAN+rVV10 can choose the wrong magnetic order, or give one to a crystal that really has none."], "structure": {"cell": {"a": 8.308, "c": 23.092}, "sites": [["K", "9d", 0.5, 0, 0.5], ["Np", "3a", 0, 0, 0], ["Sb", "9e", 0.5, 0, 0], ["Se", "6c", 0, 0, 0.2633], ["Se", "18h", 0.164, 0.836, 0.0678]], "relaxed_in": "r²SCAN+rVV10", "starting_structure": "a calculated one from the Alexandria database"}, "values": {"is_altermagnet": false, "largest_spin_moment_within_a_sphere_μB": 3.07}, "ground_state": {"method": "r²SCAN+rVV10", "program": "dft", "energy_above_hull_meV_per_atom": null, "magnetic_order": "antiferromagnetic"}, "notes_on_the_results": {"notes": ["In the calculated order, spins are opposed in 2/3 of the Np–Np pairs at 8.31 Å and in 2/3 at 9.07 Å. The real crystal's pattern can be another.", "It isn't an altermagnet, since a translation takes one spin's atoms to the other's, which makes the two spins' bands the same at every k-point. None of the orders that were searched is one.", "The remaining notes are on the crystal's structure and ground state.", "The spins lie 8.3 Å or more apart and hardly couple, so they would be paramagnetic at all but the lowest temperatures.", "The f electrons can settle in several states here, and a plain start needn't reach the lowest. So after a first relaxation and search of the magnetic orders, the DFT code searched for it, on coarse settings and with no symmetry imposed. The r²SCAN+rVV10 structure and order were then found again, starting from that search's orbitals. A lower state may still exist, as in a larger cell. Each search of the orbitals was also tried with a negligible U, of 10⁻⁶ eV, which can change where it ends. The crystal isn't compared with competing phases, since their orbitals weren't searched in that way. The ground state wasn't run with spin–orbit coupling, since such a run can't be started from chosen orbitals here."]}}